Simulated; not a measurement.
{"material": "amorphous SiO₂/largely crystalline HfO₂ with an oxide layer of 75% Ag and 25% Sr", "family": "dipole layers between amorphous silica and largely crystalline hafnia", "design": {"dopant": "Ag", "codopant": "Sr", "share": 25}, "added_cations_1e14_per_cm2": {"Ag": 5.44, "Sr": 1.81}, "method": "Learned potentials made this structure. NEP89 quenched the two films, and PET-MAD relaxed them, and then, with every mass set to 25 u, melted the middle of the stack at 5000 K, held it at 3200 K for 4.5 ps, cooled it to 1400 K in 9 ps and then to 100 K, and relaxed it. r²SCAN at 500 eV (PAW, Γ point, dipole correction) then relaxed it for up to 12 steps, towards 0.12 eV/Å. Atoms tagged 0 stayed where the potentials put them, and those tagged 2 moved as one body. The undoped stacks' and crystalline oxides' values were calculated beforehand in the DFT code, with the same PAW files. A threshold shift is the vacuum step of a blank, which is the same stack with a layer of HfO₂, less this stack's.", "check_against_measurements": "This method missed its check: for six elements, differences between mean shifts were 0.32 V off, where 0.25 was allowed and predicting no change gives 0.44. That supports a large change's direction, and not its size. The other quantities are unchecked. No measured shift was compared for Ag. Measured with Sr alone, in other stacks: the most negative of five caps of unknown dose (Kirsch et al., Applied Physics Letters, 2008), whose shifts were 0.25 to 0.6 V in size (Sivasubramani et al., VLSI Symposium 2007).", "limits": "There is no silicon channel, gate metal or fixed charge, and the layer was put at the interface by hand. The potentials have no explicit long-range electrostatics. PET-MAD's energies favour large dipoles more than r²SCAN's do, so it probably exaggerates differences between layers. The slab's free faces can set its gap. The melt's height is fixed by an assumed volume for each oxide, which the added thickness mostly repeats.", "note": "This is one small glass. Its step scatters from glass to glass by 0.6 to 1.2 V, depending on the layer, so only the mean of many is a prediction. A state's shares are as the DFT code divides it among the atoms, and another division would give other shares.", "zero_of_the_shifts": "The blank only adds HfO₂ to HfO₂, which should shift nothing, yet its vacuum step lies 0.26 ± 0.05 V from that of the stack with no layer, for an unknown cause. So the zero of these shifts is unsure by about that much, and those from the blank were mostly more negative than the measured ones.", "threshold_shift_of_all_cells_V": {"mean": -1.051, "standard_error": 0.075, "cells": 123, "mean_from_the_stack_with_no_layer": -0.787}, "r2SCAN": {"vacuum_step_hafnia_less_silica_eV": -0.834, "slab_gap_eV": 1.391, "highest_filled_state_shares": {"Si": 0.01, "O": 0.49, "Hf": 0.02, "Ag": 0.48, "Sr": 0.0}, "lowest_empty_state_shares": {"Si": 0.01, "O": 0.33, "Hf": 0.03, "Ag": 0.61, "Sr": 0.02}, "threshold_shift_V": -1.031, "largest_force_left_eV_per_angstrom": 0.241, "dopants": {"Ag": {"effective_coordination_number": 2.55, "oxygen_bond_angstrom": 2.224, "share_of_its_oxygens_on_Si": 0.5, "share_of_its_oxygens_on_Hf": 0.67}, "Sr": {"effective_coordination_number": 4.88, "oxygen_bond_angstrom": 2.526, "share_of_its_oxygens_on_Si": 0.4, "share_of_its_oxygens_on_Hf": 0.8}}, "Si_O_Si_bridges": 44, "oxygens_on_one_Si": 8, "O_O_bonds": 0}, "structure_from_the_learned_potentials": {"cell_angstrom": [10.5, 10.5, 29.0], "elements": "Si O O O O Si O Si O O O O O O O O Si O O O O Si Si O Si Si Si Si O O O O O O O O O Si O O O Si Si O O O Si O Si Si Si Si O O Si O O O O O O O Si Si O O Si Si O Si O O O O O O O Hf O O O O O O Hf Hf Hf Hf Hf Hf Hf O O Hf Hf Hf Hf Hf Hf Hf Hf Hf Hf O O O O O Hf O O O Hf O O Hf O O O O O O O O O O O O O Hf O O Hf O O O O O Hf O O O O O O Ag Ag Ag Ag Sr Ag Ag O O O Sr O", "tags": "0000011001100101111111111000100010000001101111100111010010010100111111102211121211121211122221211111122122122111212211122212221222112222111221121111111111111", "positions_angstrom": [[9.438, 1.567, 7.542], [3.667, 6.087, 7.701], [10.252, 8.343, 5.921], [7.912, 2.169, 7.695], [0.241, 3.894, 8.823], [2.587, 9.422, 13.538], [7.998, 0.862, 13.961], [0.986, 3.529, 7.449], [6.335, 0.138, 7.456], [8.228, 8.848, 15.108], [4.088, 2.326, 11.007], [3.45, 8.221, 9.224], [4.907, 9.695, 5.564], [2.522, 4.394, 11.844], [9.073, 8.654, 8.421], [1.428, 6.418, 13.225], [10.292, 9.312, 11.895], [6.536, 2.85, 11.728], [10.252, 8.224, 10.712], [5.83, 0.28, 11.301], [3.75, 9.945, 12.513], [6.319, 6.92, 10.868], [7.859, 9.739, 13.818], [3.278, 8.024, 14.042], [9.892, 4.832, 9.9], [6.342, 1.71, 7.811], [2.511, 9.424, 8.634], [1.383, 8.343, 6.125], [1.138, 9.178, 12.785], [2.467, 2.821, 7.572], [5.47, 8.047, 7.505], [5.261, 2.635, 6.995], [7.993, 3.976, 13.442], [9.355, 0.16, 6.761], [1.267, 4.969, 6.775], [10.402, 2.577, 6.686], [9.43, 6.233, 9.161], [3.481, 10.419, 5.976], [10.253, 1.352, 8.936], [1.812, 10.349, 9.743], [5.438, 6.445, 9.595], [2.72, 5.62, 6.455], [2.393, 6.739, 14.501], [8.593, 4.096, 10.625], [5.99, 1.947, 9.342], [5.417, 8.049, 11.602], [1.136, 4.989, 12.509], [7.583, 8.795, 6.176], [6.082, 9.27, 6.641], [5.613, 1.832, 10.873], [5.294, 9.546, 12.213], [9.103, 7.702, 9.693], [2.229, 6.995, 5.691], [1.505, 2.128, 11.036], [9.071, 9.065, 6.832], [2.196, 9.582, 5.406], [0.521, 4.034, 13.657], [1.453, 8.596, 7.731], [3.56, 4.339, 5.788], [7.671, 7.683, 10.431], [3.37, 10.364, 7.616], [10.266, 0.333, 11.332], [4.518, 7.212, 8.513], [3.714, 2.834, 6.475], [2.98, 2.457, 13.404], [8.895, 9.183, 12.689], [2.797, 2.796, 11.818], [7.505, 4.149, 11.876], [1.577, 7.203, 15.806], [0.721, 0.973, 10.188], [6.711, 5.597, 11.748], [3.457, 1.497, 5.545], [0.222, 9.749, 21.568], [3.726, 1.975, 21.776], [6.266, 9.486, 13.519], [0.203, 3.514, 17.924], [5.748, 0.348, 19.181], [7.225, 0.503, 23.156], [5.404, 3.239, 19.959], [7.221, 9.749, 21.569], [3.92, 3.419, 17.732], [8.791, 5.702, 19.493], [2.071, 3.428, 19.795], [5.473, 6.91, 23.587], [7.182, 4.572, 19.529], [3.724, 0.501, 23.155], [9.142, 2.188, 18.149], [5.388, 2.077, 18.247], [1.875, 7.346, 18.055], [1.973, 8.34, 22.052], [8.974, 3.093, 22.072], [8.972, 4.467, 23.541], [1.974, 1.653, 23.592], [7.288, 2.472, 14.937], [5.474, 8.34, 22.052], [0.025, 9.779, 19.339], [2.006, 2.371, 18.044], [3.593, 3.531, 15.018], [7.21, 9.395, 19.415], [3.701, 4.865, 19.32], [3.875, 9.686, 19.378], [7.222, 5.759, 23.166], [3.723, 5.76, 23.166], [5.42, 8.471, 19.974], [8.972, 6.908, 23.587], [5.472, 9.714, 23.519], [0.365, 8.771, 17.747], [1.971, 4.467, 23.541], [5.474, 3.092, 22.073], [7.116, 8.232, 17.795], [8.9, 2.407, 16.082], [3.425, 0.972, 18.47], [0.223, 5.759, 23.165], [1.901, 6.038, 19.732], [3.721, 4.5, 21.587], [0.224, 0.503, 23.155], [9.002, 8.561, 19.981], [0.518, 1.071, 18.505], [5.605, 5.662, 19.02], [0.222, 4.501, 21.585], [5.473, 4.468, 23.54], [7.224, 4.501, 21.586], [1.95, 8.844, 19.831], [0.224, 1.978, 21.776], [8.976, 9.712, 23.52], [1.972, 6.909, 23.585], [3.577, 8.609, 17.757], [3.723, 7.223, 21.77], [0.222, 7.222, 21.768], [8.974, 8.338, 22.052], [5.994, 1.411, 16.305], [9.036, 3.196, 19.936], [1.975, 3.092, 22.072], [8.974, 1.652, 23.594], [7.223, 7.222, 21.769], [7.225, 1.977, 21.778], [7.206, 3.124, 18.054], [8.608, 0.335, 18.793], [0.164, 4.889, 19.453], [5.476, 1.652, 23.594], [1.974, 9.714, 23.52], [0.256, 6.054, 17.753], [5.536, 3.505, 14.923], [3.718, 9.748, 21.567], [3.357, 5.466, 14.784], [8.824, 6.999, 17.554], [8.744, 5.922, 14.387], [10.158, 8.107, 15.447], [6.808, 9.951, 16.523], [5.217, 7.004, 16.983], [0.305, 4.834, 15.835], [4.105, 0.464, 15.679], [2.062, 2.665, 16.033], [0.237, 5.282, 11.197], [3.279, 5.917, 17.671], [0.494, 1.715, 14.384], [2.259, 10.445, 14.714]]}, "structure_after_r2SCAN": {"cell_angstrom": [10.5, 10.5, 29.0], "elements": "Si O O O O Si O Si O O O O O O O O Si O O O O Si Si O Si Si Si Si O O O O O O O O O Si O O O Si Si O O O Si O Si Si Si Si O O Si O O O O O O O Si Si O O Si Si O Si O O O O O O O Hf O O O O O O Hf Hf Hf Hf Hf Hf Hf O O Hf Hf Hf Hf Hf Hf Hf Hf Hf Hf O O O O O Hf O O O Hf O O Hf O O O O O O O O O O O O O Hf O O Hf O O O O O Hf O O O O O O Ag Ag Ag Ag Sr Ag Ag O O O Sr O", "tags": "0000011001100101111111111000100010000001101111100111010010010100111111102211121211121211122221211111122122122111212211122212221222112222111221121111111111111", "positions_angstrom": [[9.438, 1.567, 7.542], [3.667, 6.087, 7.701], [10.252, 8.343, 5.921], [7.912, 2.169, 7.695], [0.241, 3.894, 8.823], [2.584, 9.382, 13.435], [7.846, 1.078, 13.561], [0.986, 3.529, 7.449], [6.335, 0.138, 7.456], [8.626, 9.602, 15.165], [4.068, 2.12, 11.037], [3.45, 8.221, 9.224], [4.907, 9.695, 5.564], [2.571, 4.301, 11.663], [9.073, 8.654, 8.421], [1.54, 6.365, 12.985], [10.281, 9.278, 11.845], [6.47, 2.895, 11.656], [10.227, 8.177, 10.691], [5.948, 0.242, 11.352], [3.846, 9.942, 12.545], [6.314, 6.918, 10.866], [7.962, 9.973, 13.76], [3.26, 8.011, 13.986], [9.873, 4.825, 9.868], [6.342, 1.71, 7.811], [2.511, 9.424, 8.634], [1.383, 8.343, 6.125], [1.196, 9.132, 12.606], [2.467, 2.821, 7.572], [5.47, 8.047, 7.505], [5.261, 2.635, 6.995], [7.932, 3.97, 13.401], [9.355, 0.16, 6.761], [1.267, 4.969, 6.775], [10.402, 2.577, 6.686], [9.43, 6.233, 9.161], [3.481, 10.419, 5.976], [10.253, 1.352, 8.936], [1.804, 10.349, 9.732], [5.423, 6.447, 9.6], [2.72, 5.62, 6.455], [2.458, 6.634, 14.285], [8.589, 4.085, 10.604], [5.961, 1.875, 9.338], [5.438, 8.028, 11.65], [1.215, 4.927, 12.33], [7.583, 8.795, 6.176], [6.082, 9.27, 6.641], [5.62, 1.766, 10.879], [5.393, 9.521, 12.27], [9.077, 7.69, 9.678], [2.229, 6.995, 5.691], [1.509, 2.01, 11.192], [9.071, 9.065, 6.832], [2.196, 9.582, 5.406], [0.535, 3.959, 13.423], [1.453, 8.596, 7.731], [3.56, 4.339, 5.788], [7.637, 7.705, 10.388], [3.37, 10.364, 7.616], [10.2, 0.294, 11.277], [4.518, 7.212, 8.513], [3.714, 2.834, 6.475], [3.128, 2.564, 13.488], [8.915, 9.175, 12.689], [2.864, 2.726, 11.901], [7.484, 4.144, 11.835], [1.523, 6.887, 15.564], [0.718, 0.965, 10.207], [6.736, 5.609, 11.727], [3.457, 1.497, 5.545], [0.176, 9.156, 21.205], [3.681, 1.382, 21.413], [6.405, 9.414, 13.564], [0.154, 2.944, 17.73], [5.715, -0.248, 18.833], [7.18, -0.091, 22.794], [5.344, 2.648, 19.595], [7.175, 9.155, 21.206], [3.886, 2.79, 17.402], [8.707, 5.133, 19.065], [2.084, 2.792, 19.474], [5.427, 6.316, 23.224], [7.118, 3.994, 19.172], [3.679, -0.092, 22.792], [9.109, 1.623, 17.829], [5.358, 1.462, 17.906], [1.865, 6.786, 17.698], [1.928, 7.747, 21.689], [8.928, 2.5, 21.709], [8.926, 3.874, 23.178], [1.929, 1.059, 23.229], [7.242, 2.482, 14.875], [5.428, 7.746, 21.689], [-0.034, 9.226, 19.026], [1.933, 1.773, 17.719], [3.559, 3.61, 15.334], [7.18, 8.794, 19.027], [3.654, 4.238, 18.978], [3.846, 9.073, 19.02], [7.177, 5.166, 22.804], [3.677, 5.166, 22.803], [5.412, 7.882, 19.617], [8.927, 6.315, 23.224], [5.426, 9.12, 23.156], [0.348, 8.171, 17.498], [1.926, 3.874, 23.178], [5.429, 2.498, 21.71], [7.07, 7.701, 17.325], [8.928, 2.173, 15.834], [3.381, 0.351, 18.109], [0.177, 5.165, 22.802], [1.931, 5.431, 19.322], [3.676, 3.906, 21.224], [0.179, -0.091, 22.792], [8.951, 7.959, 19.611], [0.45, 0.472, 18.094], [5.51, 5.072, 18.673], [0.177, 3.907, 21.223], [5.427, 3.874, 23.178], [7.178, 3.908, 21.223], [1.929, 8.254, 19.49], [0.178, 1.384, 21.414], [8.931, 9.119, 23.157], [1.926, 6.315, 23.222], [3.612, 7.876, 17.468], [3.678, 6.63, 21.407], [0.177, 6.629, 21.406], [8.928, 7.745, 21.689], [5.984, 1.077, 15.914], [8.935, 2.628, 19.604], [1.93, 2.498, 21.709], [8.929, 1.058, 23.231], [7.177, 6.629, 21.406], [7.18, 1.384, 21.415], [7.158, 2.541, 17.719], [8.566, -0.238, 18.491], [0.084, 4.349, 19.12], [5.431, 1.058, 23.231], [1.929, 9.121, 23.158], [0.205, 5.518, 17.428], [5.561, 3.619, 15.24], [3.673, 9.154, 21.204], [3.53, 5.453, 14.504], [8.806, 6.505, 17.08], [8.725, 5.874, 14.338], [10.188, 8.125, 15.238], [6.485, 9.435, 16.184], [5.251, 6.304, 16.546], [0.262, 4.54, 15.51], [4.082, 0.483, 15.228], [1.902, 2.489, 15.846], [0.271, 5.291, 11.091], [3.168, 5.1, 17.117], [0.393, 1.632, 14.101], [2.157, 10.403, 14.58]]}, "run_times": ["melt and quench of 2 cells with the learned potential PET-MAD, 64 runs (157 atoms): 2,708 to 5,599 s each on 4 vCPUs (AMD EPYC, Intel Xeon).", "r²SCAN relaxation, 125 runs (157 atoms): 108 to 845 s each on 16 vCPUs (AMD EPYC, Intel Xeon).", "HSE06 single point, 4 runs (157 atoms): 424 to 968 s each on 16 vCPUs (AMD EPYC, Intel Xeon)."]}